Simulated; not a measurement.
{"formula": "CaAl2Ge2", "space_group": "P-3m1", "property": "Seebeck coefficient against doping and temperature", "of": {"carriers": "electrons"}, "method": {"name": "Boltzmann equation at a constant relaxation time, on HSE06's bands with spin–orbit coupling, as our own script fitted them to its levels and r²SCAN's", "program": "The DFT code and BoltzTraP2 26.3.1", "known_error": "In our tests on five undoped semimetals at 300 K, it had the wrong sign in two, and missed the measured coefficients by 8 to 79 μV/K, while it gave another, Fe₂VAl, a false gap of about 1 eV. In later tests with the DFT code on ScAs and WSi₂, whose bands overlap by over 1 eV, it had the right signs, and missed their small coefficients by up to 7 μV/K. Our only test on a doped crystal whose bands overlap by over 0.1 eV in r²SCAN was Cu₃SbSe₄, which is really a semiconductor, and there it missed measured coefficients by up to 370 μV/K."}, "notes": ["BoltzTraP2 interpolated the bands from 459 k-points that symmetry leaves distinct, and misses further points near the edges by about 1 meV.", "Each mass is that of one parabolic band with as many electrons and the same conductivity or Seebeck coefficient. Those are of the electrons alone, and count the undoped crystal's own among them.", "The values without an axis are for grains of all orientations side by side.", "While one sign of carrier conducts, the coefficient depends on how the relaxation time changes with energy, and not on its length. The second set of values has scattering in proportion to the density of states, which in doped crystals missed measurements by more, nearly always falling short, and sometimes had the wrong sign. Among undoped semimetals it had the measured sign in CoSi, NbP, NbAs, TaAs and ScAs, but on r²SCAN's bands not in Fe₂VAl.", "Doping only moves the Fermi level in the static crystal's bands, which is crude at 10²¹ per cm³. Phonon drag and polarons are left out, and whether the crystal can be so doped or so heated isn't calculated."], "caution": "Some of these results are doubtful; see the notes after them.", "values": {"net_doping_per_cm3": [1e+18, 1e+19, 1e+20, 1e+21], "seebeck_coefficient_microvolt_per_K": {"300 K": [-65, -71, -82, -28], "600 K": [-75, -81, -111, -55], "900 K": [-76, -80, -112, -79]}, "seebeck_coefficient_with_scattering_by_density_of_states_microvolt_per_K": {"300 K": [-16, -23, -53, -16], "600 K": [-24, -28, -58, -34], "900 K": [-32, -35, -57, -50]}, "seebeck_coefficient_by_axis_microvolt_per_K": {"a": {"300 K": [-82, -87, -86, -28], "600 K": [-102, -107, -123, -54], "900 K": [-109, -113, -132, -79]}, "c": {"300 K": [34, 26, -33, -35], "600 K": [72, 65, -3, -66], "900 K": [88, 84, 33, -86]}}, "conductivity_over_relaxation_time_1e18_per_ohm_m_s": {"300 K": [8.8, 9.2, 16, 110], "600 K": [13, 14, 19, 110], "900 K": [20, 20, 24, 110]}, "conductivity_over_relaxation_time_by_axis_1e18_per_ohm_m_s": {"a": {"300 K": [11, 12, 22, 150], "600 K": [17, 18, 26, 150], "900 K": [25, 25, 32, 150]}, "c": {"300 K": [3.9, 3.8, 4.0, 24], "600 K": [6.4, 6.3, 5.8, 24], "900 K": [10, 9.9, 8.9, 25]}}, "undoped_seebeck_coefficient_microvolt_per_K": {"300 K": -65, "600 K": -74, "900 K": -75}, "undoped_seebeck_coefficient_with_scattering_by_density_of_states_microvolt_per_K": {"300 K": -16, "600 K": -23, "900 K": -32}, "undoped_seebeck_coefficient_by_axis_microvolt_per_K": {"a": {"300 K": -82, "600 K": -102, "900 K": -109}, "c": {"300 K": 35, "600 K": 72, "900 K": 89}}, "undoped_conductivity_over_relaxation_time_1e18_per_ohm_m_s": {"300 K": 8.7, "600 K": 13, "900 K": 20}, "undoped_conductivity_over_relaxation_time_by_axis_1e18_per_ohm_m_s": {"a": {"300 K": 11, "600 K": 17, "900 K": 25}, "c": {"300 K": 3.9, "600 K": 6.4, "900 K": 10}}, "undoped_carriers_of_each_sign_per_cm3": {"300 K": 4.3e+19, "600 K": 6.9e+19, "900 K": 1.1e+20}, "fermi_level_above_the_conduction_band_bottom_eV": {"300 K": [0.04, 0.04, 0.09, 0.37], "600 K": [0.02, 0.03, 0.08, 0.37], "900 K": [0.02, 0.02, 0.06, 0.36]}, "conductivity_mass_in_electron_masses": {"300 K": [0.23, 0.23, 0.23, 0.26], "600 K": [0.24, 0.24, 0.24, 0.27], "900 K": [0.25, 0.25, 0.25, 0.27]}, "seebeck_mass_in_electron_masses": {"300 K": [0.91, 0.91, 0.92, 0.94], "600 K": [0.92, 0.92, 0.92, 0.94], "900 K": [0.93, 0.93, 0.93, 0.93]}, "highest_power_factor_over_relaxation_time_1e10_W_per_m_K2_s": {"300 K": 12, "600 K": 38, "900 K": 70}, "doping_at_that_power_factor_per_cm3": {"300 K": 2e+20, "600 K": 4e+20, "900 K": 7e+20}, "seebeck_coefficient_at_that_power_factor_microvolt_per_K": {"300 K": -65, "600 K": -89, "900 K": -98}, "with_a_coefficient_of_at_least_100_microvolt_per_K": {"highest_power_factor_over_relaxation_time_1e10_W_per_m_K2_s": {"600 K": 37, "900 K": 70}, "doping_at_that_power_factor_per_cm3": {"600 K": 3e+20, "900 K": 6e+20}, "seebeck_coefficient_at_that_power_factor_microvolt_per_K": {"600 K": -100, "900 K": -101}}, "overlap_of_these_bands_eV": 0.18}, "structure": {"cell": {"a": 4.17, "c": 7.148}, "sites": [["Ca", "1a", 0, 0, 0], ["Al", "2d", "1/3", "2/3", 0.3722], ["Ge", "2d", "1/3", "2/3", 0.7386]], "relaxed_in": "r²SCAN", "starting_structure": "a measured one from the Crystallography Open Database"}, "ground_state": {"method": "r²SCAN", "program": "dft", "energy_above_hull_meV_per_atom": 0, "magnetic_order": "none"}, "notes_on_the_results": {"notes": ["The bands are r²SCAN's, corrected by a fit to HSE06's own levels at 60 k-points. Near the edges the fit misses a point that is left out of it by about 6 meV, on average.", "The bands have an overlap of 0.18 eV, against an overlap of 0.25 eV in r²SCAN with spin–orbit coupling. A narrow gap or an overlap can change much with the method, and these results with it.", "Within 0.3 eV of their bottom, the conduction bands have minima at M (3 valleys). Valleys with a barrier of under 15 meV between them count as one.", "If the real crystal has a gap, even HSE06 may leave it too narrow or closed, since the structure was relaxed without one, which can move the bonds that set it.", "The undoped crystal's own electrons and holes change the coefficient by 10 μV/K or more up to 10²⁰ per cm³ at 300 K, up to 10²⁰ at 600 K and up to 10²⁰ at 900 K, and the second set's often at heavier doping and lower temperature too. Those values hang on the overlap, and on giving electrons and holes the same relaxation time.", "The undoped values hang on the overlap, and the coefficient above all on the assumption that electrons and holes have the same relaxation time.", "The highest power factor is sought among the dopings of 10¹⁷ to 10²¹ per cm³ that give the coefficient the carriers' own sign, and leave the Fermi level within 0.5 eV of the overlap. At 300, 600 and 900 K its coefficient is under 100 μV/K in size, so the carriers' own conduction of heat would leave a poor thermoelectric.", "The remaining notes are on the crystal's structure and ground state.", "The ground state's bands, in r²SCAN, touch or overlap only slightly, and that functional can close a real gap."]}, "run_times": {"this_property": ["r²SCAN+SOC single point with band energies, 7 runs (5 atoms, 576 k-points): from 8 s (bands at 12 k-points) to 21 s (bands at 32 k-points) on 16 vCPUs (AMD EPYC), summing to 97 s.", "Gaussian-process model of a hybrid's correction to the bands, 3 runs: 1 to 2 s each on 4 vCPUs (AMD EPYC), summing to 4 s.", "HSE06+SOC single point with band energies, 2 runs (5 atoms, 75 k-points, light settings): 4.9 min (bands at 28 k-points) and 5.9 min (bands at 20 k-points) on 16 vCPUs (AMD EPYC).", "BoltzTraP2, band interpolation and Boltzmann transport (5 atoms, 5 bands, 459 irreducible k-points): 49 s on 4 vCPUs (AMD EPYC).", "BoltzTraP2, band interpolation and search for valleys (5 atoms, 5 bands, 459 irreducible k-points): 41 s on 4 vCPUs (AMD EPYC).", "Together these used 3.4 vCPU-hours."]}}